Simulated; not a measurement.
{"formula": "LuNbOs2", "space_group": "P4/mmm", "property": "optical response and colour of a metal", "method": {"name": "r²SCAN", "program": "dft", "known_error": "In our tests on 21 metals, its reflectance near 633 nm missed the measured one by 4 percentage points in the median, but by 19 to 28 in copper, TiN and AuAl₂, and in an earlier test by 38 in VN."}, "notes": ["The spectrum is that of independent particles, without local fields or spin–orbit coupling. The free electrons' damping isn't calculated, but taken as 0.1 eV. The transitions between bands are smeared by 0.1 eV, and their lifetimes, which would smooth peaks and dips, are left out.", "A reflectance is a flat surface's at normal incidence, and the colour is that of its mirror reflection in daylight. They and ε are means over polarisations. The film is free-standing and has that mean ε, and the sunlight is AM1.5G. The sphere is far smaller than the wavelength, and a value for a range is a mean over photon energy.", "The lowest plasmon is taken as the first energy at which ε₁ rises through zero with an ε₂ under 2, or under 5 if that zero is sharp. The strongest peak of energy loss can lie far higher. Over 8 eV ε₁ often grazes zero, so the plasmon can be many eV wide, and another zero could have counted. Its energy hasn't been tested against measurement."], "structure": {"cell": {"a": 3.217, "c": 6.638}, "sites": [["Lu", "1a", 0, 0, 0], ["Nb", "1b", 0, 0, 0.5], ["Os", "2h", 0.5, 0.5, 0.2716]], "relaxed_in": "r²SCAN", "starting_structure": "a calculated one from the Alexandria database"}, "values": {"unscreened_plasma_energy_of_free_electrons_eV": 4.03, "least_unscreened_plasma_energy_over_polarisations_eV": 3.74, "polarisation_of_plasmon_and_onset": "across c", "lowest_plasmon_eV": 14.55, "interband_onset_eV": null, "reflectance_percent": {"450 nm": 57, "550 nm": 56, "633 nm": 56, "650 nm": 56}, "permittivity_at_633_nm": {"ε1": 21, "ε2": 30}, "interband_ε2": {"0.5 eV": 19, "0.75 eV": 18, "1 eV": 18, "1.25 eV": 17, "1.5 eV": 17, "2 eV": 31, "3 eV": 26, "5 eV": 15}, "colour_CIELAB": {"L*": 80, "a*": 0, "b*": 0, "C*": 0}, "sunlight_absorbed_by_an_opaque_piece_percent": 46, "daylight_through_a_10_nm_film_percent": 13, "width_of_hyperbolic_range_eV": 0.0, "absorption_of_a_small_sphere_in_water_um2_per_um3": {"400 to 700 nm": 7.3, "700 to 1350 nm": 3.3}, "mean_interband_ε2_from_800_to_2500_nm": 18}, "ground_state": {"method": "r²SCAN", "program": "dft", "energy_above_hull_meV_per_atom": 0, "magnetic_order": "none"}, "notes_on_the_results": {"notes": ["The free electrons' plasma energy is 4.03 eV (4.2 across c and 3.7 along c). The plasmon is given for light polarised across c, where the crystal conducts best. That polarisation's ε₁ first rises through zero at 0.78 eV, but with an ε₂ of 18 that is too damped to count as a plasmon. The lowest zero that is sharp, or has little loss, is the plasmon at 14.55 eV.", "Up to 8 eV, the mean ε₂ of the transitions between bands has a local peak of 31 at 2.1 eV. For light polarised across c, the ε₂ of the transitions between bands is already over 1 at 0.3 eV, the lowest energy that is looked at, so no onset is given. A clear window, in which it stays under 1 just above the plasmon, is looked for only where the plasmon lies under 5 eV.", "Between 0.5 and 5 eV, a small sphere of it in water absorbs with its most prominent peak at 0.78 eV, where its cross-section for each volume is 3.9 μm² per μm³ and ε is 0.33 + 18i for the polarisation that absorbs most. By 5 eV that cross-section has risen further, to 35. The sphere's plasmon needs ε₁ near −3.5 and a small ε₂.", "From 3.28 eV to 3.79 eV, ε₁ is negative for one polarisation and positive for another, and that is the widest of several such stretches. But to count as hyperbolic it has to be larger in size than ε₂ in both, and no such range is 0.05 eV wide. Within that stretch it comes nearest at 3.40 eV, where ε is 3.8 + 24i across c and −4.2 + 25i along c."]}, "run_times": {"this_property": ["r²SCAN single point with independent-particle optics (4 atoms, 968 k-points, 484-point k-mesh for the optics, 78 bands, k·p interpolation between the k-points): 58 s on 4 vCPUs (Intel Xeon)."]}}